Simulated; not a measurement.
{"formula": "In2Te2Se", "space_group": "Cc", "property": "relaxed structure and formation energy", "method": {"name": "r²SCAN+rVV10", "program": "dft", "known_error": "On compounds with a large volume per atom in our tests, it missed measured formation enthalpies by 0.06 eV per atom and volumes by 1.7% on average. Its competing phases and elements may have used one too. Put on one zero, their energies agreed within 0.13 meV per atom in nine of ten, but about one magnetic run in fifty ended in another state."}, "notes": ["A learned potential took the relaxation's first steps, and DFT finished it. No distortion of lower symmetry was looked for, except any that an order of spins or orbitals brings, so the crystal may be unstable against one.", "The values with spin–orbit coupling rest on a further run, with no atom moved. All the others leave it out.", "The hull is built from a list of measured and predicted phases of these elements, in the same method. Most of those were relaxed by a learned potential and then loosely by DFT, which in a few left the potential's cell as it was.", "A label such as In1 counts that element's sites, in the structure's order.", "The formation energy is relative to fcc In, trigonal Te and trigonal Se.", "The gap in r²SCAN+rVV10 is typically 20 to 30% too narrow, by our tests.", "With spin–orbit coupling a gap in r²SCAN+rVV10 is usually too narrow, so it needn't be nearer the real one than the gap without."], "structure": {"cell": {"a": 7.445, "b": 12.829, "c": 7.536, "beta": 109.44}, "sites": [["In", "4a", 0, 0.0895, 0], ["In", "4a", 0.046, 0.2575, 0.5094], ["Te", "4a", 0.1494, 0.2773, 0.9034], ["Te", "4a", 0.1939, 0.076, 0.3937], ["Se", "4a", 0.1397, 0.4185, 0.3629]], "relaxed_in": "r²SCAN+rVV10", "before_relaxation": {"source": "a calculated one, made by putting other elements into a structure from the Materials Project or the Crystallography Open Database and relaxing it with the learned potential PET-OMat", "space_group": "Cc", "cell": {"a": 7.593, "b": 13.178, "c": 7.687, "beta": 108.95}, "sites": [["In", "4a", 0, 0.0916, 0], ["In", "4a", 0.0477, 0.2534, 0.5096], ["Te", "4a", 0.151, 0.2755, 0.9], ["Te", "4a", 0.1885, 0.0731, 0.3896], ["Se", "4a", 0.1438, 0.4093, 0.3584]]}}, "values": {"formation_energy_eV_per_atom": -0.493, "energy_above_hull_meV_per_atom": 11, "cohesive_energy_eV_per_atom": 3.09, "band_gap_eV": 1.3, "gap_is_direct": true, "least_direct_gap_eV": 1.3, "density_g_per_cm3": 5.52, "volume_Å3_per_atom": 33.94, "magnetic_order": "none", "formation_energy_with_spin_orbit_eV_per_atom": -0.49, "band_gap_with_spin_orbit_eV": 1.13, "least_direct_gap_with_spin_orbit_eV": 1.13, "dimensions_of_bonding": 3, "is_polar": true, "nearest_neighbours_Å": {"In–Se": 2.54, "In–Te": 2.82}, "neighbours": {"In1": "1 Se at 2.54 Å and 3 Te (1 at 2.83, 1 at 2.84 and 1 at 2.85 Å) [InSeTe₃ tetrahedron, angles 97 to 122°]", "In2": "1 Se at 2.55 Å and 3 Te (1 at 2.82 and 2 at 2.83 Å) [InSeTe₃ tetrahedron, angles 102 to 115°]", "Te1": "3 In (1 at 2.82, 1 at 2.83 and 1 at 2.85 Å)", "Te2": "3 In (2 at 2.83 and 1 at 2.84 Å)", "Se": "2 In at 2.54 and 2.55 Å (101° apart)"}, "shortest_distances_of_other_pairs_Å": {"In–In": 3.93}, "lowest_mixture_of_other_formulas": [{"formula": "In2Te3", "space_group": "Cc", "share_of_atoms": 0.667, "formation_energy_eV_per_atom": -0.42, "structure_is_from": "our own calculations"}, {"formula": "In2Se3", "space_group": "I4_1/amd", "share_of_atoms": 0.333, "formation_energy_eV_per_atom": -0.674, "structure_is_by_analogy": true}], "energy_above_that_mixture_meV_per_atom": 11}, "notes_on_the_results": {"notes": ["Through its 3 Te and 1 Se, each In shares corners with 7 In (In–Se/Te–In 99 to 105°).", "Another structure of this formula, one from Alexandria in space group I4_1md, lies 72 meV per atom above the crystal.", "No moments survive from a start with parallel spins.", "The band gap is direct, at Γ."]}, "run_times": {"relaxation_and_ground_state": ["The learned potential PET-MAD, first guess at the structure, which DFT may not use (10 atoms): 9 s on 4 vCPUs (AMD EPYC).", "r²SCAN+rVV10 single point, 3 runs (10 atoms): from 15 s (3×3×3 k-mesh) to 24 s (5×5×5 k-mesh) on 4 vCPUs, summing to 61 s.", "r²SCAN+rVV10 relaxation (10 atoms, 3×3×3 k-mesh, 6 steps): 19 s on 4 vCPUs (AMD EPYC).", "r²SCAN+rVV10 single point with band energies, 2 runs (10 atoms, 3×3×3 k-mesh): 13 s (bands at 5 k-points) and 58 s (bands at 76 k-points) on 4 vCPUs (Intel Xeon).", "r²SCAN+rVV10+SOC single point with band energies (10 atoms, 3×3×3 k-mesh, bands at 10 k-points): 53 s on 4 vCPUs (Intel Xeon 6975P-C).", "r²SCAN+rVV10+SOC single point with band energies (10 atoms, 3×3×3 k-mesh, with a search for the band edges over many further k-points): 30 s on 16 vCPUs (AMD EPYC).", "Together these used 22 vCPU-minutes."]}}